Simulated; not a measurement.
{"what": "the Si 2p and Ge 2p XPS lines at a defect", "defect": "a vacancy of Si", "place": "4.5 Å into the Si₀.₇₅Ge₀.₂₅ from interface 2, strained Si₀.₇₅Ge₀.₂₅(110) under SiO₂", "stack": "SiO₂ on strained Si₀.₇₅Ge₀.₂₅(110)", "model": "The clean cell has 231 atoms and is 10.9 × 11.5 Å in the plane. It repeats 19 Å of Si₀.₇₅Ge₀.₂₅ and 12 Å of amorphous SiO₂, with no vacuum. In the plane the Si₀.₇₅Ge₀.₂₅ has r²SCAN's lattice constant of Si (a = 5.444 Å). The alloy has its share of Ge in each plane, at random, but its atoms that bond to the film's anions are all Si, and so are those that bear H. Its band edges are those of a 16-atom cell, which in r²SCAN lay within 0.06 eV (about 10% of the gap) of the mean of six random 64-atom ones. The film is one small, fully bonded network of about 2.3 g/cm³, which stands in for the glass. The channel's atoms with one, two and three bonds to O number 10, 1 and 0 at interface 1, and 10, 0 and 0 at interface 2. The cell has the bonds of a model of SiO₂ on Si(110). That is one of 48 networks that were annealed by switching bonds under a model of springs, with six H atoms on chosen sorts of site. The learned potential PET-MAD relaxed the lowest, and r²SCAN chose among eight for a low energy, a clean gap, a small field in the channel and a usual density. The cell was aged until 47 anneals and pushes with PET-MAD proposed nothing that r²SCAN put 0.01 eV lower. r²SCAN then relaxed its atoms and its period. A real interface has many local structures, and this is only one.", "method": "XPS binding energies by ΔSCF in VASP 6.6.1, with plane waves to 420 eV and PAW potentials, in the screened hybrid HSE06, the meta-GGA r²SCAN and the GGA PBEsol, each self-consistent. A binding energy is the total energy with one core electron taken from one atom, less the ground state's, with the atoms held. The valence electrons relax about the hole. The hole is spherical and has no spin, and the other core electrons are frozen, so there are no multiplets, spin–orbit splittings, satellites or widths. The structures were relaxed beforehand in our DFT code's HSE06. The runs have the one k-point (¼, ¼, ¼). The electron leaves the cell, and the hole's periodic images are removed by this study's own solution of Komsa and Pasquarello's model, with the layers' calculated optical permittivities. That leaves a lone hole at its nearest interface, with the thick layer on each side going on for ever, and with any layer of under 8.5 Å between them as it is. No layer has free carriers. The defect has the lowest form that a search found near its site, from starts that were built by rule or proposed by learned potentials. It's named as it was built, and its bonds show what it became. Only a few of the added and near atoms have a hole. Most near ones were picked for a bond to an added atom or for the largest change of their potential in our DFT code, so they aren't typical. Each charge has the spin that a search for lower electronic states found in our DFT code, and keeps it with the hole. Of the charges that stayed at the defect, those given are up to three that HSE06 has lowest as the Fermi level crosses the gap of Si₀.₇₅Ge₀.₂₅, with the one at its top, and the neutral one of a bare O vacancy. None under −4 was tried, and those over +4 only for some impurities and added protons. The defect's own images are removed by that model too, with static permittivities, and its cell is lined up with the clean stack at the far atoms. The PAW files are Ge_d_GW, H, O and Si_GW. VASP's warning from BRMIX comes once, as a charged cell's run starts from neutral atoms' densities, and is harmless there. Where mixing didn't settle, a run went on by direct minimisation, and any error from FEXCP is that first try's.", "known_errors": "Against measurements, this study's HSE06 values (r²SCAN's at metals) were off on average by 0.32 eV (28.4%) in 55 shifts of atoms at interfaces or defects (with the right sign in 50 of the 51 of 0.3 eV or more), 0.33 eV (12.1%) in 16 shifts between layers (with the right sign in 16 of the 16 of 0.3 eV or more) and 0.42 eV (42% of a typical shift of 1 eV) in 38 lines counted from another element's or from a metal's Fermi level. Our marks are 25% with nine right signs in ten for each of the first two groups, and 0.5 eV for the third. By those, the first misses. Without GeO₂'s values, whose miss led us to change Ge's PAW file, the first group was 0.29 eV (26.6%) off, and the first misses. 49 more measured values have no calculated one. A measured peak's assignment to a bonding is itself often inferred, and some were measured on another shell, as Ga's and Ge's 3d. Of the shifts in the first two groups, Si's 36 were 0.20 eV (10.8%) off; Ge's 5 were 0.70 eV (39%) off, too small. As a test of the frozen core, HSE06's shifts between gas molecules were set against all-electron ΔSCF in PySCF: Si 2p was, on average over 5 shifts, 0.26 eV (12%) too large; Ge 2p was, on average over 4 shifts, 0.04 eV (1%) too large. In r²SCAN, a cell of twice the area moved six shifts in three clean stacks by up to 0.04 eV (4% of a shift of 1 eV), and a 4 × 4 mesh of k-points by up to 0.01. A shift between two layers includes this model's interface dipole. Its error can only be judged from the band offsets, which have the functional's own error too. Over this study's defects the size checks average 0.02, 0.03 and 0.07 eV at charges 0, ±1 and ±2 (about 9, 3 and 6% of the initial-state changes), though far-reaching forms have none. At ±3 and ±4, where few have one, the correction for the defect's images averages 0.4 eV (25%). No higher charge has one, so those are the least sure. ", "notes": ["An unpaired electron splits the lines of the atoms that it lies on, and the values are of the mean.", "No value is given where it wasn't run, as r²SCAN's hole had drawn electrons into an empty level. That is so in HSE06 for Si16 in charge 0 and Si26 in charge 0.", "No value is given where the hole pulls an empty level under the filled ones, and draws electrons into it, which sudden photoemission need not do. That is so in r²SCAN and PBEsol for Si16 in charge 0 and Si26 in charge 0, and in PBEsol for Si26 in charge −1.", "No value is given where the hole moves an electron from one of the defect's orbitals to another, which sudden photoemission need not do. That is so in HSE06 and r²SCAN for Si26 in charge −1."], "conventions": "A shift is positive where the binding energy is higher, and counts from a layer's mean line in the clean stack: Si 2p and Ge 2p from that of the Si₀.₇₅Ge₀.₂₅. A mean line is that of the layer's regular inner atoms, with their mean initial state and the mean screening of up to three of them. A shift's initial-state part is that of the core's Kohn–Sham level in the ground state, and its final-state part is the rest, which comes from how the hole is screened. Each binding energy is calculated as a difference from the same line in a gas, and put on an absolute scale by the measured Si 2p at 107.3 eV in SiH₄ (as given in Ozaki, arXiv:1607.05544, 2016). A shift uses no measured value. The valence edge of Si₀.₇₅Ge₀.₂₅ is its bulk's, at the layer's middle in the clean stack, in each functional's own bands, and a crystal's includes spin–orbit coupling. Its distance from this cell's last filled level is our DFT code's, with r²SCAN's for PBEsol. A measurement from the Fermi level is higher by that level's height over the edge. An IAO charge is an atom's charge in our DFT code's intrinsic atomic orbitals, in HSE06, without the hole. Atoms keep their numbers in the clean stack. A depth counts from the plane that divides two layers, which an interface's own atoms can lie on either side of. Both interfaces are strained Si₀.₇₅Ge₀.₂₅(110) under SiO₂. Added atoms follow the last. A change is an atom's binding energy with the defect, less its own in the clean stack. Places in Å count from the defect's centre, with z across the layers. A size check is what a cell of twice the area, relaxed again, would add to a line's initial-state part, going by the potential at that atom in our DFT code's HSE06. The values don't include it.", "mean_lines_of_the_clean_stack": [{"line": "Si 2p", "layer": "Si₀.₇₅Ge₀.₂₅", "inner_atoms": 54, "of_which_a_hole_counts_in_the_mean": 1, "shift_eV": "the zero", "Si 2p binding energy from the valence edge of Si₀.₇₅Ge₀.₂₅, eV": {"HSE06": 99.41, "r²SCAN": 99.53, "PBEsol": 99.83}, "standard_deviation_of_their_initial_state_shifts_in_PBEsol_eV": 0.06, "slope_of_the_layer's_initial_state_shifts_along_z_in_PBEsol_eV_per_nm": 0.01, "part of the line that is screening by the other layers, in the continuum model, eV": 0.02}, {"line": "Ge 2p", "layer": "Si₀.₇₅Ge₀.₂₅", "inner_atoms": 18, "of_which_a_hole_counts_in_the_mean": 1, "shift_eV": "the zero", "Ge 2p binding energy from the valence edge of Si₀.₇₅Ge₀.₂₅, less that of gaseous GeH₄ from the vacuum, eV": {"HSE06": -7.93, "r²SCAN": -7.8, "PBEsol": -7.56}, "standard_deviation_of_their_initial_state_shifts_in_PBEsol_eV": 0.03, "slope_of_the_layer's_initial_state_shifts_along_z_in_PBEsol_eV_per_nm": 0.01, "part of the line that is screening by the other layers, in the continuum model, eV": 0.02}, {"line": "Si 2p", "layer": "amorphous SiO₂", "inner_atoms": 17, "of_which_a_hole_counts_in_the_mean": 3, "shift_eV": {"HSE06": 3.91, "r²SCAN": 4.02, "PBEsol": 3.64}, "Si 2p binding energy from the valence edge of Si₀.₇₅Ge₀.₂₅, eV": {"HSE06": 103.31, "r²SCAN": 103.55, "PBEsol": 103.47}, "standard_deviation_of_their_initial_state_shifts_in_PBEsol_eV": 0.13, "slope_of_the_layer's_initial_state_shifts_along_z_in_PBEsol_eV_per_nm": 0.03, "part of the line that is screening by the other layers, in the continuum model, eV": -0.26}], "the_same_atoms_in_the_clean_stack": [{"atom": "Si16", "place": "2.5 Å into the Si₀.₇₅Ge₀.₂₅ from interface 2", "bonds_angstrom": {"Si13": 2.357, "Si23": 2.381, "Si5": 2.395, "Si32": 2.407}, "iao_charge": -0.03, "Si 2p shift, eV": {"HSE06": 0.16, "r²SCAN": 0.14, "PBEsol": 0.13}, "parts_of_PBEsol's_shift_eV": {"initial_state": 0.07, "final_state": 0.06}}, {"atom": "Ge41", "place": "6.5 Å into the Si₀.₇₅Ge₀.₂₅ from interface 2", "bonds_angstrom": {"Si43": 2.371, "Si53": 2.396, "Si32": 2.398, "Ge37": 2.428}, "iao_charge": -0.07, "Ge 2p shift, eV": {"HSE06": -0.01, "r²SCAN": -0.01, "PBEsol": -0.01}, "parts_of_PBEsol's_shift_eV": {"initial_state": 0.0, "final_state": -0.01}}, {"atom": "Si26", "place": "4.6 Å into the Si₀.₇₅Ge₀.₂₅ from interface 2", "bonds_angstrom": {"Si15": 2.327, "Si44": 2.35, "Si32": 2.353, "Ge36": 2.388}, "iao_charge": 0.03, "Si 2p shift, eV": {"HSE06": 0.01, "r²SCAN": 0.01, "PBEsol": 0.01}, "parts_of_PBEsol's_shift_eV": {"initial_state": -0.02, "final_state": 0.03}}], "with_the_defect": [{"charge": "0", "net_spin_moment_mu_B": 0, "hirshfeld_spins_in_dft's_HSE06": {"Si16": -0.53, "Si26": 0.45}, "Fermi levels at which our DFT code's HSE06 has it lowest of the charges that stayed at the defect, in eV over the valence edge of Si₀.₇₅Ge₀.₂₅ where that layer comes nearest, in a gap of 0.9 eV": [0.0, 0.43], "place": "4.5 Å into the Si₀.₇₅Ge₀.₂₅ from interface 2", "atoms_with_a_hole": [{"atom": "Si16", "which": "2.7 Å from the defect's centre", "place": "2.3 Å into the Si₀.₇₅Ge₀.₂₅ from interface 2", "bonds_angstrom": {"Si13": 2.325, "Si5": 2.346, "Si23": 2.353}, "bond_angles_degrees": [111, 116, 118], "iao_charge": -0.06, "size_check_eV": -0.01}, {"atom": "Ge41", "which": "2.0 Å from the defect's centre", "place": "6.3 Å into the Si₀.₇₅Ge₀.₂₅ from interface 2", "bonds_angstrom": {"Si53": 2.422, "Ge37": 2.471, "Si43": 2.529}, "bond_angles_degrees": [97, 99, 105], "iao_charge": -0.07, "Ge 2p shift, eV": {"HSE06": 0.11, "r²SCAN": 0.01, "PBEsol": -0.04}, "parts_of_PBEsol's_shift_eV": {"initial_state": 0.15, "final_state": -0.19}, "change_eV": {"HSE06": 0.12, "r²SCAN": 0.02, "PBEsol": -0.03}, "parts_of_PBEsol's_change_eV": {"initial_state": 0.15, "final_state": -0.18}, "size_check_eV": 0.05}, {"atom": "Si26", "which": "2.4 Å from the defect's centre", "place": "4.7 Å into the Si₀.₇₅Ge₀.₂₅ from interface 2", "bonds_angstrom": {"Si15": 2.319, "Si44": 2.341, "Ge36": 2.383}, "bond_angles_degrees": [108, 110, 112], "iao_charge": -0.01, "size_check_eV": -0.04}], "near_atoms_angstrom": {"Ge41": [0.91, 0.23, 1.79], "Si34": [-1.0, 1.71, 0.47], "Si26": [-1.38, -1.97, 0.18], "Si16": [1.48, -0.01, -2.21], "Ge24": [-2.5, 1.75, -1.46], "Si43": [2.46, -1.76, 1.9], "Si33": [0.07, 3.78, 0.07], "Si15": [-2.77, -1.98, -1.68], "Ge37": [2.64, 1.98, 1.99], "Ge36": [0.03, -3.89, 0.13], "Si5": [-0.17, -0.07, -3.89], "Si13": [2.77, -1.93, -1.98], "Si40": [-2.66, 1.95, 2.13], "Si44": [-2.72, -1.93, 2.1], "Si23": [2.79, 1.93, -2.03], "Si53": [-0.09, 0.06, 3.99], "Si2": [-1.4, 1.89, -3.55]}, "PBEsol's initial-state changes of the near atoms' lines, with no hole, eV": {"Ge41 2p": 0.15, "Si34 2p": 0.51, "Si26 2p": 0.17, "Si16 2p": -0.03, "Ge24 2p": 0.14, "Si43 2p": 0.3, "Si33 2p": 0.04, "Si15 2p": 0.01, "Ge37 2p": -0.02, "Ge36 2p": 0.0, "Si5 2p": -0.11, "Si13 2p": -0.06, "Si40 2p": -0.05, "Si44 2p": -0.02, "Si23 2p": -0.02, "Si53 2p": -0.1, "Si2 2p": -0.01}}, {"charge": "−1", "net_spin_moment_mu_B": 1, "hirshfeld_spins_in_dft's_HSE06": {"Si26": 0.44}, "Fermi levels at which our DFT code's HSE06 has it lowest of the charges that stayed at the defect, in eV over the valence edge of Si₀.₇₅Ge₀.₂₅ where that layer comes nearest, in a gap of 0.9 eV": [0.43, 0.78], "place": "4.5 Å into the Si₀.₇₅Ge₀.₂₅ from interface 2", "new_bonds_angstrom": {"Si34–Ge41": 2.69}, "atoms_with_a_hole": [{"atom": "Si16", "which": "2.3 Å from the defect's centre", "place": "2.5 Å into the Si₀.₇₅Ge₀.₂₅ from interface 2", "bonds_angstrom": {"Si5": 2.336, "Si13": 2.351, "Si23": 2.378}, "bond_angles_degrees": [102, 108, 110], "iao_charge": -0.32, "Si 2p shift, eV": {"HSE06": -1.24, "r²SCAN": -1.24, "PBEsol": -1.05}, "parts_of_PBEsol's_shift_eV": {"initial_state": -0.89, "final_state": -0.16}, "change_eV": {"HSE06": -1.4, "r²SCAN": -1.38, "PBEsol": -1.17}, "parts_of_PBEsol's_change_eV": {"initial_state": -0.96, "final_state": -0.21}, "size_check_eV": -0.03}, {"atom": "Ge41", "which": "2.0 Å from the defect's centre", "place": "6.2 Å into the Si₀.₇₅Ge₀.₂₅ from interface 2", "bonds_angstrom": {"Si53": 2.423, "Ge37": 2.478, "Si43": 2.534, "Si34": 2.693}, "iao_charge": -0.05, "Ge 2p shift, eV": {"HSE06": -0.21, "r²SCAN": -0.28, "PBEsol": -0.28}, "parts_of_PBEsol's_shift_eV": {"initial_state": -0.12, "final_state": -0.16}, "change_eV": {"HSE06": -0.2, "r²SCAN": -0.27, "PBEsol": -0.27}, "parts_of_PBEsol's_change_eV": {"initial_state": -0.12, "final_state": -0.15}, "size_check_eV": 0.03}, {"atom": "Si26", "which": "2.4 Å from the defect's centre", "place": "4.6 Å into the Si₀.₇₅Ge₀.₂₅ from interface 2", "bonds_angstrom": {"Si15": 2.322, "Si44": 2.347, "Ge36": 2.389}, "bond_angles_degrees": [107, 108, 111], "iao_charge": -0.01, "size_check_eV": -0.05}], "near_atoms_angstrom": {"Si34": [-0.97, 1.67, 0.45], "Ge41": [0.88, 0.23, 1.77], "Si16": [1.23, 0.0, -1.93], "Si26": [-1.35, -1.93, 0.18], "Ge24": [-2.49, 1.74, -1.47], "Si43": [2.45, -1.76, 1.88], "Si33": [0.07, 3.77, 0.06], "Si15": [-2.75, -1.97, -1.67], "Si13": [2.7, -1.83, -2.0], "Ge37": [2.63, 1.98, 1.98], "Si5": [-0.09, -0.07, -3.85], "Si23": [2.73, 1.84, -2.04], "Ge36": [0.03, -3.88, 0.12], "Si40": [-2.65, 1.95, 2.1], "Si44": [-2.71, -1.93, 2.08], "Si53": [-0.09, 0.06, 3.99], "Si2": [-1.38, 1.86, -3.55]}, "PBEsol's initial-state changes of the near atoms' lines, with no hole, eV": {"Si34 2p": 0.3, "Ge41 2p": -0.12, "Si16 2p": -0.96, "Si26 2p": -0.19, "Ge24 2p": -0.14, "Si43 2p": 0.1, "Si33 2p": -0.19, "Si15 2p": -0.27, "Si13 2p": -0.43, "Ge37 2p": -0.25, "Si5 2p": -0.59, "Si23 2p": -0.41, "Ge36 2p": -0.25, "Si40 2p": -0.26, "Si44 2p": -0.26, "Si53 2p": -0.37, "Si2 2p": -0.34}}, {"charge": "−2", "net_spin_moment_mu_B": 0, "Fermi levels at which our DFT code's HSE06 has it lowest of the charges that stayed at the defect, in eV over the valence edge of Si₀.₇₅Ge₀.₂₅ where that layer comes nearest, in a gap of 0.9 eV": [0.79, 0.9], "place": "4.5 Å into the Si₀.₇₅Ge₀.₂₅ from interface 2", "new_bonds_angstrom": {"Si34–Ge41": 2.64}, "atoms_with_a_hole": [{"atom": "Si16", "which": "2.3 Å from the defect's centre", "place": "2.6 Å into the Si₀.₇₅Ge₀.₂₅ from interface 2", "bonds_angstrom": {"Si5": 2.334, "Si13": 2.354, "Si23": 2.366}, "bond_angles_degrees": [103, 107, 109], "iao_charge": -0.32, "Si 2p shift, eV": {"HSE06": -1.52, "r²SCAN": -1.5, "PBEsol": -1.28}, "parts_of_PBEsol's_shift_eV": {"initial_state": -1.23, "final_state": -0.05}, "change_eV": {"HSE06": -1.68, "r²SCAN": -1.64, "PBEsol": -1.4}, "parts_of_PBEsol's_change_eV": {"initial_state": -1.31, "final_state": -0.09}, "size_check_eV": -0.04}, {"atom": "Ge41", "which": "1.7 Å from the defect's centre", "place": "6.0 Å into the Si₀.₇₅Ge₀.₂₅ from interface 2", "bonds_angstrom": {"Si53": 2.478, "Si43": 2.574, "Ge37": 2.638, "Si34": 2.639}, "iao_charge": 0.0, "Ge 2p shift, eV": {"HSE06": -0.45, "r²SCAN": -0.54, "PBEsol": -0.49}, "parts_of_PBEsol's_shift_eV": {"initial_state": -0.4, "final_state": -0.09}, "change_eV": {"HSE06": -0.44, "r²SCAN": -0.53, "PBEsol": -0.48}, "parts_of_PBEsol's_change_eV": {"initial_state": -0.39, "final_state": -0.09}, "size_check_eV": 0.02}, {"atom": "Si26", "which": "2.1 Å from the defect's centre", "place": "4.8 Å into the Si₀.₇₅Ge₀.₂₅ from interface 2", "bonds_angstrom": {"Si44": 2.351, "Si15": 2.384, "Ge36": 2.386}, "bond_angles_degrees": [99, 100, 108], "iao_charge": -0.09, "Si 2p shift, eV": {"HSE06": -1.12, "r²SCAN": -1.11, "PBEsol": -0.95}, "parts_of_PBEsol's_shift_eV": {"initial_state": -0.72, "final_state": -0.23}, "change_eV": {"HSE06": -1.13, "r²SCAN": -1.12, "PBEsol": -0.96}, "parts_of_PBEsol's_change_eV": {"initial_state": -0.71, "final_state": -0.25}, "size_check_eV": 0.1}], "near_atoms_angstrom": {"Ge41": [0.63, 0.01, 1.53], "Si34": [-0.99, 1.78, 0.42], "Si26": [-1.14, -1.76, 0.34], "Si16": [1.26, 0.05, -1.89], "Ge24": [-2.51, 1.8, -1.47], "Si43": [2.44, -1.79, 1.87], "Si15": [-2.62, -1.9, -1.53], "Ge37": [2.51, 1.82, 1.93], "Si13": [2.71, -1.81, -1.98], "Si5": [-0.06, -0.03, -3.82], "Si33": [0.07, 3.84, 0.05], "Ge36": [0.0, -3.85, 0.14], "Si53": [-0.11, 0.0, 3.89], "Si23": [2.75, 1.88, -2.03], "Si40": [-2.67, 1.95, 2.09], "Si44": [-2.71, -1.98, 2.08], "Si2": [-1.37, 1.89, -3.54]}, "PBEsol's initial-state changes of the near atoms' lines, with no hole, eV": {"Ge41 2p": -0.39, "Si34 2p": -0.24, "Si26 2p": -0.71, "Si16 2p": -1.31, "Ge24 2p": -0.4, "Si43 2p": -0.27, "Si15 2p": -0.39, "Ge37 2p": -0.74, "Si13 2p": -0.67, "Si5 2p": -0.84, "Si33 2p": -0.54, "Ge36 2p": -0.59, "Si53 2p": -0.62, "Si23 2p": -0.72, "Si40 2p": -0.51, "Si44 2p": -0.64, "Si2 2p": -0.58}}], "agreement_of_the_functionals_on_the_changes": {"margin": 0.1, "all methods": {"on_each_atom's_sign": {"agree": 5, "disagree": 0, "too_close_to_tell": 1}, "on_each_pair's_order": {"agree": 15, "disagree": 0}}, "r²SCAN against HSE06": {"on_each_atom's_sign": {"agree": 5, "disagree": 0, "too_close_to_tell": 1}, "on_each_pair's_order": {"agree": 15, "disagree": 0}, "mean_difference": -0.0317, "mean_absolute_difference_as_percent_of_the_mean_size": 6.6, "mean_absolute_difference_in_changes_between_atoms_as_percent_of_their_mean_size": 8.4}, "PBEsol against HSE06": {"on_each_atom's_sign": {"agree": 5, "disagree": 0, "too_close_to_tell": 1}, "on_each_pair's_order": {"agree": 15, "disagree": 0}, "mean_difference": 0.07, "mean_absolute_difference_as_percent_of_the_mean_size": 18.9, "mean_absolute_difference_in_changes_between_atoms_as_percent_of_their_mean_size": 24.5}}, "median minutes for one hole on 32 CPUs, with each functional starting from the last one's orbitals": {"PBEsol": 4.9, "r²SCAN": 6.2, "HSE06": 25.1}, "run_times": ["single points of the ground state in VASP, in PBEsol, then r²SCAN, then HSE06, 4 runs (230 to 231 atoms): 2,427 to 4,127 s each on 32 vCPUs (AMD EPYC).", "single points with a core hole in VASP, in PBEsol, then r²SCAN, then HSE06, 15 runs (230 to 231 atoms): 1,455 to 4,921 s each on 32 vCPUs (AMD EPYC, Intel Xeon).", "single points with a core hole in VASP, in PBEsol, then r²SCAN, 3 runs (230 atoms): 1,553 to 2,551 s each on 32 vCPUs (AMD EPYC)."]}